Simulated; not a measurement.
{"formula": "ZnS", "space_group": "P3m1", "property": "electric field gradients and quadrupole couplings", "method": {"name": "r²SCAN", "program": "dft", "known_error": "In our tests on 74 crystals, 83 quadrupole couplings of various elements lay typically 10% from the measured ones, and within 25% four times in five, though small ones can be far off."}, "notes": ["The gradients are for atoms at rest. Vzz is the tensor's principal value of largest size. A coupling is the size of eQVzz/h, for the isotope's tabulated quadrupole moment Q (Stone, IAEA, INDC(NDS)-0833, 2021). A site's number counts its element's sites in the structure's order.", "The remaining notes are on the crystal's structure and ground state.", "The gap in r²SCAN is typically 20 to 30% too narrow, by our tests."], "values": {"sites": {"Zn1": {"Vzz_1e21_V_per_m2": 0.019, "asymmetry": 0.0, "Vzz_axis": "along c (towards a neighbouring S)", "isotope": "67Zn", "quadrupole_coupling_size_MHz": 0.057, "highest_NQR_line_MHz": 0.017}, "Zn2": {"Vzz_1e21_V_per_m2": 0.033, "asymmetry": 0.0, "Vzz_axis": "along c (towards a neighbouring S)", "isotope": "67Zn", "quadrupole_coupling_size_MHz": 0.097, "highest_NQR_line_MHz": 0.029}, "Zn3": {"Vzz_1e21_V_per_m2": 0.0}, "Zn4": {"Vzz_1e21_V_per_m2": 0.026, "asymmetry": 0.0, "Vzz_axis": "along c (towards a neighbouring S)", "isotope": "67Zn", "quadrupole_coupling_size_MHz": 0.076, "highest_NQR_line_MHz": 0.023}, "Zn5": {"Vzz_1e21_V_per_m2": 0.043, "asymmetry": 0.0, "Vzz_axis": "along c (towards a neighbouring S)", "isotope": "67Zn", "quadrupole_coupling_size_MHz": 0.127, "highest_NQR_line_MHz": 0.038}, "Zn6": {"Vzz_1e21_V_per_m2": 0.007, "asymmetry": 0.0, "Vzz_axis": "along c (towards a neighbouring S)", "isotope": "67Zn", "quadrupole_coupling_size_MHz": 0.021, "highest_NQR_line_MHz": 0.006}, "Zn7": {"Vzz_1e21_V_per_m2": 0.0}, "Zn8": {"Vzz_1e21_V_per_m2": 0.0}, "Zn9": {"Vzz_1e21_V_per_m2": -0.087, "asymmetry": 0.0, "Vzz_axis": "along c (towards a neighbouring S)", "isotope": "67Zn", "quadrupole_coupling_size_MHz": 0.258, "highest_NQR_line_MHz": 0.077}, "Zn10": {"Vzz_1e21_V_per_m2": 0.006, "asymmetry": 0.0, "Vzz_axis": "along c (towards a neighbouring S)", "isotope": "67Zn", "quadrupole_coupling_size_MHz": 0.017, "highest_NQR_line_MHz": 0.005}, "Zn11": {"Vzz_1e21_V_per_m2": 0.007, "asymmetry": 0.0, "Vzz_axis": "along c (towards a neighbouring S)", "isotope": "67Zn", "quadrupole_coupling_size_MHz": 0.02, "highest_NQR_line_MHz": 0.006}, "Zn12": {"Vzz_1e21_V_per_m2": 0.011, "asymmetry": 0.0, "Vzz_axis": "along c (towards a neighbouring S)", "isotope": "67Zn", "quadrupole_coupling_size_MHz": 0.032, "highest_NQR_line_MHz": 0.01}, "Zn13": {"Vzz_1e21_V_per_m2": 0.0}, "Zn14": {"Vzz_1e21_V_per_m2": 0.014, "asymmetry": 0.0, "Vzz_axis": "along c (towards a neighbouring S)", "isotope": "67Zn", "quadrupole_coupling_size_MHz": 0.041, "highest_NQR_line_MHz": 0.012}, "Zn15": {"Vzz_1e21_V_per_m2": 0.031, "asymmetry": 0.0, "Vzz_axis": "along c (towards a neighbouring S)", "isotope": "67Zn", "quadrupole_coupling_size_MHz": 0.09, "highest_NQR_line_MHz": 0.027}, "Zn16": {"Vzz_1e21_V_per_m2": -0.092, "asymmetry": 0.0, "Vzz_axis": "along c (towards a neighbouring S)", "isotope": "67Zn", "quadrupole_coupling_size_MHz": 0.27, "highest_NQR_line_MHz": 0.081}, "Zn17": {"Vzz_1e21_V_per_m2": 0.005, "asymmetry": 0.0, "Vzz_axis": "along c (towards a neighbouring S)", "isotope": "67Zn", "quadrupole_coupling_size_MHz": 0.016, "highest_NQR_line_MHz": 0.005}, "Zn18": {"Vzz_1e21_V_per_m2": 0.0}, "Zn19": {"Vzz_1e21_V_per_m2": -0.078, "asymmetry": 0.0, "Vzz_axis": "along c (towards a neighbouring S)", "isotope": "67Zn", "quadrupole_coupling_size_MHz": 0.23, "highest_NQR_line_MHz": 0.069}, "Zn20": {"Vzz_1e21_V_per_m2": 0.008, "asymmetry": 0.0, "Vzz_axis": "along c (towards a neighbouring S)", "isotope": "67Zn", "quadrupole_coupling_size_MHz": 0.025, "highest_NQR_line_MHz": 0.007}, "Zn21": {"Vzz_1e21_V_per_m2": 0.0}, "Zn22": {"Vzz_1e21_V_per_m2": -0.091, "asymmetry": 0.0, "Vzz_axis": "along c (towards a neighbouring S)", "isotope": "67Zn", "quadrupole_coupling_size_MHz": 0.268, "highest_NQR_line_MHz": 0.08}, "Zn23": {"Vzz_1e21_V_per_m2": 0.017, "asymmetry": 0.0, "Vzz_axis": "along c (towards a neighbouring S)", "isotope": "67Zn", "quadrupole_coupling_size_MHz": 0.051, "highest_NQR_line_MHz": 0.015}, "Zn24": {"Vzz_1e21_V_per_m2": 0.03, "asymmetry": 0.0, "Vzz_axis": "along c (towards a neighbouring S)", "isotope": "67Zn", "quadrupole_coupling_size_MHz": 0.089, "highest_NQR_line_MHz": 0.027}, "S1": {"Vzz_1e21_V_per_m2": 0.074, "asymmetry": 0.0, "isotope": "33S", "quadrupole_coupling_size_MHz": 0.125, "highest_NQR_line_MHz": 0.062}, "S2": {"Vzz_1e21_V_per_m2": 0.012, "asymmetry": 0.0, "isotope": "33S", "quadrupole_coupling_size_MHz": 0.021, "highest_NQR_line_MHz": 0.01}, "S3": {"Vzz_1e21_V_per_m2": 0.009, "asymmetry": 0.0, "isotope": "33S", "quadrupole_coupling_size_MHz": 0.015, "highest_NQR_line_MHz": 0.007}, "S4": {"Vzz_1e21_V_per_m2": 0.083, "asymmetry": 0.0, "isotope": "33S", "quadrupole_coupling_size_MHz": 0.138, "highest_NQR_line_MHz": 0.069}, "S5": {"Vzz_1e21_V_per_m2": 0.022, "asymmetry": 0.0, "isotope": "33S", "quadrupole_coupling_size_MHz": 0.036, "highest_NQR_line_MHz": 0.018}, "S6": {"Vzz_1e21_V_per_m2": 0.01, "asymmetry": 0.0, "isotope": "33S", "quadrupole_coupling_size_MHz": 0.017, "highest_NQR_line_MHz": 0.009}, "S7": {"Vzz_1e21_V_per_m2": 0.0}, "S8": {"Vzz_1e21_V_per_m2": 0.0}, "S9": {"Vzz_1e21_V_per_m2": 0.197, "asymmetry": 0.0, "isotope": "33S", "quadrupole_coupling_size_MHz": 0.331, "highest_NQR_line_MHz": 0.165}, "S10": {"Vzz_1e21_V_per_m2": 0.008, "asymmetry": 0.0, "isotope": "33S", "quadrupole_coupling_size_MHz": 0.014, "highest_NQR_line_MHz": 0.007}, "S11": {"Vzz_1e21_V_per_m2": 0.007, "asymmetry": 0.0, "isotope": "33S", "quadrupole_coupling_size_MHz": 0.012, "highest_NQR_line_MHz": 0.006}, "S12": {"Vzz_1e21_V_per_m2": 0.011, "asymmetry": 0.0, "isotope": "33S", "quadrupole_coupling_size_MHz": 0.019, "highest_NQR_line_MHz": 0.009}, "S13": {"Vzz_1e21_V_per_m2": 0.009, "asymmetry": 0.0, "isotope": "33S", "quadrupole_coupling_size_MHz": 0.016, "highest_NQR_line_MHz": 0.008}, "S14": {"Vzz_1e21_V_per_m2": 0.074, "asymmetry": 0.0, "isotope": "33S", "quadrupole_coupling_size_MHz": 0.124, "highest_NQR_line_MHz": 0.062}, "S15": {"Vzz_1e21_V_per_m2": 0.011, "asymmetry": 0.0, "isotope": "33S", "quadrupole_coupling_size_MHz": 0.019, "highest_NQR_line_MHz": 0.009}, "S16": {"Vzz_1e21_V_per_m2": 0.197, "asymmetry": 0.0, "isotope": "33S", "quadrupole_coupling_size_MHz": 0.331, "highest_NQR_line_MHz": 0.165}, "S17": {"Vzz_1e21_V_per_m2": 0.007, "asymmetry": 0.0, "isotope": "33S", "quadrupole_coupling_size_MHz": 0.012, "highest_NQR_line_MHz": 0.006}, "S18": {"Vzz_1e21_V_per_m2": 0.006, "asymmetry": 0.0, "isotope": "33S", "quadrupole_coupling_size_MHz": 0.01, "highest_NQR_line_MHz": 0.005}, "S19": {"Vzz_1e21_V_per_m2": 0.21, "asymmetry": 0.0, "isotope": "33S", "quadrupole_coupling_size_MHz": 0.346, "highest_NQR_line_MHz": 0.173}, "S20": {"Vzz_1e21_V_per_m2": 0.01, "asymmetry": 0.0, "isotope": "33S", "quadrupole_coupling_size_MHz": 0.017, "highest_NQR_line_MHz": 0.009}, "S21": {"Vzz_1e21_V_per_m2": 0.007, "asymmetry": 0.0, "isotope": "33S", "quadrupole_coupling_size_MHz": 0.012, "highest_NQR_line_MHz": 0.006}, "S22": {"Vzz_1e21_V_per_m2": 0.196, "asymmetry": 0.0, "isotope": "33S", "quadrupole_coupling_size_MHz": 0.329, "highest_NQR_line_MHz": 0.165}, "S23": {"Vzz_1e21_V_per_m2": 0.075, "asymmetry": 0.0, "isotope": "33S", "quadrupole_coupling_size_MHz": 0.125, "highest_NQR_line_MHz": 0.063}, "S24": {"Vzz_1e21_V_per_m2": 0.009, "asymmetry": 0.0, "isotope": "33S", "quadrupole_coupling_size_MHz": 0.015, "highest_NQR_line_MHz": 0.008}}}, "structure": {"cell": {"a": 3.811, "c": 74.721}, "sites": [["Zn", "1a", 0, 0, 0], ["Zn", "1a", 0, 0, 0.0834], ["Zn", "1a", 0, 0, 0.2083], ["Zn", "1a", 0, 0, 0.3333], ["Zn", "1a", 0, 0, 0.4167], ["Zn", "1a", 0, 0, 0.5417], ["Zn", "1a", 0, 0, 0.6667], ["Zn", "1a", 0, 0, 0.8333], ["Zn", "1b", "1/3", "2/3", 0.0417], ["Zn", "1b", "1/3", "2/3", 0.1667], ["Zn", "1b", "1/3", "2/3", 0.2916], ["Zn", "1b", "1/3", "2/3", 0.4584], ["Zn", "1b", "1/3", "2/3", 0.5833], ["Zn", "1b", "1/3", "2/3", 0.7083], ["Zn", "1b", "1/3", "2/3", 0.7917], ["Zn", "1b", "1/3", "2/3", 0.9167], ["Zn", "1c", "2/3", "1/3", 0.125], ["Zn", "1c", "2/3", "1/3", 0.25], ["Zn", "1c", "2/3", "1/3", 0.375], ["Zn", "1c", "2/3", "1/3", 0.5], ["Zn", "1c", "2/3", "1/3", 0.625], ["Zn", "1c", "2/3", "1/3", 0.75], ["Zn", "1c", "2/3", "1/3", 0.875], ["Zn", "1c", "2/3", "1/3", 0.9584], ["S", "1a", 0, 0, 0.0312], ["S", "1a", 0, 0, 0.1146], ["S", "1a", 0, 0, 0.2396], ["S", "1a", 0, 0, 0.3645], ["S", "1a", 0, 0, 0.448], ["S", "1a", 0, 0, 0.5729], ["S", "1a", 0, 0, 0.6979], ["S", "1a", 0, 0, 0.8646], ["S", "1b", "1/3", "2/3", 0.073], ["S", "1b", "1/3", "2/3", 0.1979], ["S", "1b", "1/3", "2/3", 0.3229], ["S", "1b", "1/3", "2/3", 0.4896], ["S", "1b", "1/3", "2/3", 0.6146], ["S", "1b", "1/3", "2/3", 0.7395], ["S", "1b", "1/3", "2/3", 0.8229], ["S", "1b", "1/3", "2/3", 0.9479], ["S", "1c", "2/3", "1/3", 0.1563], ["S", "1c", "2/3", "1/3", 0.2812], ["S", "1c", "2/3", "1/3", 0.4063], ["S", "1c", "2/3", "1/3", 0.5313], ["S", "1c", "2/3", "1/3", 0.6562], ["S", "1c", "2/3", "1/3", 0.7813], ["S", "1c", "2/3", "1/3", 0.9062], ["S", "1c", "2/3", "1/3", 0.9896]], "relaxed_in": "r²SCAN", "starting_structure": "a calculated one from the Materials Project"}, "ground_state": {"method": "r²SCAN", "program": "dft", "energy_above_hull_meV_per_atom": 0, "magnetic_order": "none"}, "notes_on_the_results": {"notes": ["At Zn3, Zn7, Zn8, Zn13, Zn18, Zn21, S7 and S8, Vzz is under 0.005 in size, and is counted as zero."]}, "run_times": {"this_property": ["r²SCAN single point with electric field gradients (48 atoms, 100 k-points): 55 s on 16 vCPUs (Intel Xeon)."]}}